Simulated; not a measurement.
{"material": "amorphous W₅₂Ni₃₇Al₁₁", "nominal_atomic_percent": {"Al": 11.0, "Ni": 37.0, "W": 52.0}, "how_its_cells_were_made": "The learned potential PET-MAD-S 1.6 cooled 6 melts of about 100 atoms (starting temperature 2700 to 3100 K) at 30 to 34 K/ps, with its pressure corrected to DFT's, to 45% of their starting temperature, and then to 300 K in a few ps. VASP, in r²SCAN at one k-point, without spin, then relaxed each glass's atoms and volume at 0 K. So fast a quench leaves more disorder than a real glass has, and the composition may really crystallise or unmix.", "cells": 5, "density": {"method": "The volume that VASP's r²SCAN gave after the learned potential's quench.", "known_error": "Against 31 measured amorphous metals it was 3% high on average, and its root-mean-square error in a change was 9%.", "g_per_cm3": 14.4}, "resistivity": {"method": "Calculated by the Kubo–Greenwood formula, in r²SCAN without spin, by our plane-wave PAW DFT code, at 500 eV on a shifted 3×3×3 mesh. The formula's delta function is broadened to a half-width of 0.1 eV at 1/e of its height. The cells' conductivities are averaged over the axes and then over the cells. The structure is VASP's relaxed one, with no thermal motion, so the temperature enters only by the Fermi function. Spin–orbit coupling, localisation beyond the cell, and a real sample's impurities, voids and surfaces are left out.", "known_error": "It narrowly missed our bar on 93 measured amorphous metals with under 40% of Mn, Fe and Co. It was about 10% low on average, and the root-mean-square error of the logarithm was 26% (32% among films), against 53% for one constant. By a split made afterwards, the 71 that are based on transition metals give 21% against 28%, with 83% of clearly different pairs in the right order, where our bar is 85%. All ten that measure over 300 µΩ cm came out at 0.4 to 0.7 of that. Only one of the 93 held nitrogen, and none was a boride or phosphide of an early transition metal.", "numerical_tests": "In tests on other cells, a 4×4×4 mesh moved seven resistivities by −2 to +7%. In PBEsol, 200 atoms moved three glasses' by about 1%, and raised a better conductor's by 19%. Our own sum on VASP's matrix elements agreed within 3% in three cells, in r²SCAN and PBEsol.", "cautions": ["Some of these results are doubtful; see the notes after them."], "at_300_k_microohm_cm": 151.0, "its_standard_error_over_the_cells": 4.0, "by_cell_microohm_cm": {"1": 137.0, "2": 149.0, "3": 156.0, "4": 159.0, "5": 154.0}, "at_other_broadenings_microohm_cm": {"0.05 eV": 155.0, "0.2 eV": 147.0, "0.4 eV": 142.0}, "notes_on_the_results": {"cautions": ["In cell 3, Bragg reflections are stronger than in most of our glasses, and such partial order can lower the resistivity.", "In cells 3, 4 and 5, the program found no broadening at which the conductivity is level at 300 K.", "Among the checked alloys that were calculated at 100 to 200 µΩ cm, one constant did as well as this method (22%), so a small difference from another such alloy may not be real."]}}, "thermal_conductivity": {"method": "The electrons' part is from the same Kubo–Greenwood sums, in r²SCAN without spin, by our plane-wave PAW DFT code. The vibrations' part is by the harmonic theory of Allen and Feldman, in r²SCAN without spin, by our plane-wave PAW DFT code. That relaxed the atoms of cells 1 and 2 again, and found the force constants by perturbation theory, at 500 eV and Γ with the levels smeared by 0.2 eV. They were interpolated to 4×4×4 wavevectors, and the theory's delta function was given a standard deviation of 0.53 to 0.56 meV. The structure is frozen at every temperature. Anharmonicity and the long free paths of sound waves are left out.", "known_error": "It failed our check on 17 totals from laboratories, with a root-mean-square error of the logarithm of 44%, against 42% for a guess from one resistivity for all. Without one paper's three Fe–Sn films, whose values are indirect, those are 27 and 39%. By a split made afterwards, the seven non-magnetic ones, all bulk glasses of Zr or Pd, give 9 and 15%, but are too few to judge by. The electrons' part has the resistivity's error. In five non-magnetic glasses the vibrations' part was 0.4 to 0.8 of what the measured total leaves after the Wiedemann–Franz law. Only room temperature was compared.", "total_at_300_k_w_per_m_k": 5.38, "electrons_part_at_300_k_w_per_m_k": 4.87, "their_lorenz_number_v2_per_k2": 2.45e-08, "vibrations_part_at_300_k_w_per_m_k": 0.51, "total_by_temperature_w_per_m_k": {"100 K": 2.04, "150 K": 2.91, "200 K": 3.74, "250 K": 4.56, "300 K": 5.38, "400 K": 7.04, "500 K": 8.71, "600 K": 10.4}}, "thermopower": {"method": "The same Kubo–Greenwood sums, in r²SCAN without spin, by our plane-wave PAW DFT code.", "known_error": "It isn't converged in the mesh or the broadening, and halving or doubling that flipped its sign in about a third of 270 alloys. In three papers' nine glasses, eight of them based on Ca or Ga, its sign was right, and its root-mean-square error was 4 µV/K, against 6 for guessing zero. It didn't follow their changes with composition.", "at_300_k_microvolt_per_k": 1.8, "its_standard_error_over_the_cells": 2.0, "at_other_broadenings_microvolt_per_k": {"0.05 eV": 1.7, "0.2 eV": 1.6}}, "density_of_states": {"method": "Our sums over the same levels, in r²SCAN without spin, by our plane-wave PAW DFT code, each broadened by exp(−x²/s²) with s = 0.15 eV, and counting both spins.", "known_error": "It wasn't checked against measurements. A measured Sommerfeld coefficient is larger than the bare one, by the electrons' coupling to vibrations and spins.", "at_the_fermi_level_per_ev_and_atom": 0.71, "bare_sommerfeld_coefficient_mj_per_k2_and_mole_of_atoms": 1.7, "by_depth_below_the_fermi_level_per_ev_and_atom": {"0.5 eV": 0.95, "1 eV": 1.18, "1.5 eV": 1.37, "2 eV": 1.49, "2.5 eV": 1.6, "3 eV": 1.63, "3.5 eV": 1.41, "4 eV": 0.97, "4.5 eV": 0.69, "5 eV": 0.74, "5.5 eV": 0.61, "6 eV": 0.34, "6.5 eV": 0.23, "7 eV": 0.18, "7.5 eV": 0.13, "8 eV": 0.12}}, "thermodynamics": {"method": "Our harmonic sums over the modes of cells 1 and 2, in r²SCAN without spin, by our plane-wave PAW DFT code, at constant volume and with no part for electrons or spins.", "known_error": "They weren't checked against measurements. They leave out anharmonicity, expansion, the glass transition and the configurational entropy.", "heat_capacity_j_per_g_k": {"100 K": 0.127, "150 K": 0.161, "200 K": 0.178, "250 K": 0.187, "300 K": 0.193, "400 K": 0.199, "500 K": 0.202, "600 K": 0.204}, "vibrational_entropy_at_300_k_j_per_k_and_mole_of_atoms": 33.3, "zero_point_energy_mev_per_atom": 33.0}, "notes_on_the_results": {"remarks": ["One melt gave no relaxation. The relaxation stalled."]}, "run_times": ["r²SCAN ground state and Kubo–Greenwood sums in our DFT code, 5 runs (96 to 103 atoms): 235 to 308 s each on 16 vCPUs (AMD EPYC).", "r²SCAN relaxation, perturbation theory and Allen–Feldman sums in our DFT code, 2 runs (96 to 102 atoms): 736 to 875 s each on 16 vCPUs (AMD EPYC)."]}